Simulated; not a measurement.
{"formula": "KLuW2O8", "space_group": "C2/c", "property": "the optical frequencies, with the atoms that move in each", "method": {"name": "lattice dynamics at Γ, starting from the crystal as relaxed in B3LYP", "program": "our DFT code", "run_in": "B3LYP", "as_run": ["Our DFT code calculated the vibrations at Γ by perturbation theory in B3LYP, for the relaxed crystal. The force constants come from a coarser k-mesh than usual, and are corrected by the change that r²SCAN shows between the two."], "in_general": "The harmonic frequencies at the zone centre of the primitive cell are calculated in the ground state's own method and magnetic order, for a metal or an insulator. They leave out the longitudinal shift, anharmonicity and the rest of the zone, so they can't show that a crystal is stable. Against 15 or more crystals' measurements, r²SCAN's and HSE06's highest frequency was typically 2 or 3% off, more if soft. Our DFT code gives the force constants, or VASP the forces on displaced atoms, from which our own scripts take them. The scripts impose the crystal's symmetry and the acoustic sum rule, and find the modes."}, "notes": ["Our DFT code calculated the vibrations at Γ by perturbation theory in B3LYP, for the relaxed crystal. The force constants come from a coarser k-mesh than usual, and are corrected by the change that r²SCAN shows between the two."], "values": {"lowest_optical_vibration_at_Γ_in_cm⁻¹": 56, "highest_vibration_at_Γ_without_the_longitudinal_shift_in_cm⁻¹": 945}, "structure": {"cell": {"a": 10.909, "b": 10.373, "c": 7.589, "beta": 131.45}, "sites": [["K", "4e", 0, 0.2047, 0.25], ["Lu", "4e", 0, 0.7752, 0.25], ["W", "8f", 0.197, 0.4974, 0.2338], ["O", "8f", 0.0177, 0.3911, 0.9613], ["O", "8f", 0.1353, 0.0924, 0.6959], ["O", "8f", 0.1915, 0.426, 0.4426], ["O", "8f", 0.2108, 0.1504, 0.1175]], "relaxed_in": "B3LYP", "starting_structure": "a measured one from the Crystallography Open Database"}, "notes_on_the_results": {"notes": ["Optical vibrations at Γ in cm⁻¹, each with the element that has the largest share of its kinetic energy: 56 (55% Lu), 86 (79% W), 90 (51% Lu), 98 (39% K), 101 (41% Lu), 104 (58% K), 107 (56% W), 108 (52% K), 110 (67% Lu), 115 (47% W), 124 (84% K), 125 (46% K), 125 (58% O), 133 (55% K), 146 (64% K), 147 (44% W), 148 (48% K), 164 (68% W), 165 (72% O), 174 (57% O), 180 (37% O), 193 (56% O), 210 (57% O), 214 (52% W), 217 (95% O), 229 (89% O), 233 (96% O), 249 (56% O), 269 (85% O), 278 (77% O), 286 (91% O), 288 (98% O), 292 (99% O), 296 (95% O), 307 (97% O), 318 (89% O), 323 (95% O), 340 (94% O), 340 (93% O), 349 (91% O), 362 (84% O), 367 (93% O), 376 (94% O), 395 (94% O), 406 (87% O), 418 (96% O), 421 (96% O), 432 (98% O), 440 (98% O), 452 (99% O), 455 (87% O), 517 (100% O), 518 (100% O), 575 (92% O), 591 (92% O), 642 (98% O), 649 (98% O), 726 (95% O), 740 (93% O), 753 (95% O), 773 (92% O), 773 (92% O), 774 (91% O), 799 (91% O), 833 (93% O), 881 (99% O), 916 (97% O), 928 (98% O), 945 (97% O). In a polar crystal these are the transverse frequencies.", "Each element's frequency in cm⁻¹, if one of its atoms moved in every primitive cell, all in step, with the other atoms held, as a root mean square over sites and directions: K 126, Lu 133, W 269 and O 517. The root mean square of all the frequencies at Γ, with the three acoustic ones as zero, is 439 cm⁻¹."]}, "run_times": {"this_calculation": ["Our DFT code, B3LYP DFPT Γ-point phonons with their ground state (24 atoms, 16 k-points): 41 min on 16 vCPUs (Intel Xeon).", "Our DFT code, r²SCAN DFPT Γ-point phonons with their ground state, 2 runs (24 atoms): 37 s (16 k-points) and 55 s (3×3×3 k-mesh) on 16 vCPUs (AMD EPYC).", "Together these used 11 vCPU-hours."]}}